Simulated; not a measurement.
{"formula": "V3NiRh4", "space_group": "Pmma", "property": "magnetic ground state among collinear orders", "method": {"name": "r²SCAN", "program": "dft", "known_error": "On metals of V to Ni other than oxides and halides in our tests, it told rightly whether a magnet has a net moment or is an antiferromagnet in 82 of 96, made strong magnets' net moments 14% too large on average, and gave moments to 13 of 22 that have no magnetic order. Its competing phases and elements may have used any of our builds. Put on one zero, their energies agreed within 0.13 meV per atom in nine of ten, but about one magnetic run in fifty ended in another state."}, "notes": ["The moments are spins alone, and a site's is that within a sphere whose radius is about 0.4 of its atom's shortest bond.", "A label such as V2 counts that element's sites, in the structure's order.", "Plain r²SCAN's moments in the antiferromagnetic metals that we tested were about right where the measured ones are large, but 1 to 2 μB too high where those are about 2 μB or less. Plain r²SCAN also gives moments, small or large, to many metals that have no magnetic order."], "caution": "Some of these results are doubtful; see the notes after them.", "structure": {"cell": {"a": 8.491, "b": 5.449, "c": 4.531}, "sites": [["V", "2a", 0, 0, 0], ["V", "2e", 0.25, 0, 0.3568], ["V", "2f", 0.25, 0.5, 0.3317], ["Ni", "2b", 0, 0.5, 0], ["Rh", "4h", 0, 0.2513, 0.5], ["Rh", "4k", 0.25, 0.257, 0.8597]], "relaxed_in": "r²SCAN", "starting_structure": "a calculated one from the Alexandria database"}, "values": {"magnetic_order": "antiferromagnetic", "kind_of_order_is_decided_in_this_method": true, "net_moment_μB_per_formula_unit": 0.0, "site_moments_μB": {"V2": [1.14, -1.14], "V3": [0.49, -0.49]}, "list_of_orders": [{"order": "the ground state's order (spins opposed in none of the V2–V2 pairs at 4.44 Å and all at 4.55 Å)", "energy_meV_per_magnetic_atom": -30}, {"order": "spins opposed in all of the V2–V2 pairs at 4.44 Å and none at 4.55 Å (0.2 to 1.0 μB on V)", "energy_meV_per_magnetic_atom": -26}, {"order": "no moments", "energy_meV_per_magnetic_atom": 0}]}, "ground_state": {"method": "r²SCAN", "program": "dft", "energy_above_hull_meV_per_atom": 35}, "notes_on_the_results": {"notes": ["By their coarse meshes of k-points, the list's energies can be several meV off.", "Spins are parallel out to 4.44 Å, and opposed in all of the V2–V2 pairs at 4.53 Å and in all at 5.34 Å. That leaves out the V atoms with smaller moments. The spins form (001) layers 1.3 to 3.2 Å apart, two up and two down.", "This is the lowest state found from 14 collinear starts. The list's distances and energies, per magnetic atom, are from rougher runs with fewer k-points, on the structure relaxed from parallel spins. With the two compared states relaxed and with the full k-points, this state lies 40 meV per magnetic atom below the state without moments. The atoms that count as magnetic here are 1/3 of the V."]}}